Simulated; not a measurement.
{"formula": "Ge", "space_group": "Fd-3m", "property": "point defect", "of": {"defect": "interstitial Cl"}, "method": {"name": "DD-RSH-CAM supercell at one k-point, with the atoms relaxed from where r²SCAN left them after a search in PBEsol, and corrected for its size, with r²SCAN's changes of energy in a larger supercell of 128 atoms", "program": "VASP 6.6.1, with our DFT code for the band gap and the permittivities, and pydefect 0.10.1 for the correction", "known_error": "This sort of defect wasn't checked systematically, but donors' levels deeper than 0.1 eV were 0.4 eV from measured ones on average, and anion vacancies' 0.2 eV; those tests had no larger supercell and no relaxation in the hybrid. This method failed a later check on impurities in Ge, which was that check's only host with a gap under 1 eV. It missed 3 of 7 measured levels, and we allowed at most a fifth. With each missed one put at a band edge, it was off by 30% of the gap on average, and a guess of mid-gap by 38%. That leaves out 23 more, which it hadn't settled or hadn't been run for."}, "notes": ["Charges from +1 to −1 were calculated, in a supercell of 54 atoms whose images lie 12.0 Å apart. There, at one mean-value k-point, away from Γ, VASP relaxed nine defect structures with PBEsol, and then, with r²SCAN, the best at each charge that the defect held. A relaxation stops, often at its first step in the second functional, once it is predicted to gain under 4 meV more in the first or 8 meV in the second, and that gain is counted. One that runs out of steps may have up to 50 meV left. The size correction (after Kumagai and Oba) uses a static permittivity of 17.5. Across a direct gap of only 0.37 eV that permittivity may be too large, and so the correction too small.", "A shallow level's depth isn't the hybrid's own, since the model takes its mass and permittivity from the study in r²SCAN."], "caution": "Some of these results are doubtful; see the notes after them.", "values": {"host_band_gap_eV": 0.69, "stable_charges": [1, 0], "transition_levels": [{"charges": "+1/0", "above_valence_band_eV": 0.69, "below_conduction_band_eV": 0.0, "kind": "shallow donor"}]}, "structure": {"origin_choice": 2, "cell": {"a": 5.673}, "sites": [["Ge", "8a", 0.125, 0.125, 0.125]], "relaxed_in": "r²SCAN", "starting_structure": "a measured one from the Crystallography Open Database"}, "ground_state": {"method": "r²SCAN", "program": "our DFT code", "energy_above_hull_meV_per_atom": 0, "magnetic_order": "none"}, "notes_on_the_results": {"notes": ["VASP then relaxed the perfect cell and three of the defect's structures in DD-RSH-CAM, on the same lattice. The perfect cell's atoms hardly moved. The valence-band top is the perfect cell's highest level, moved by r²SCAN's step from its k-point to the true top, and the gap of 0.7 eV is DD-RSH-CAM's by our DFT code. DD-RSH-CAM's share of exact exchange falls from 100% at short range to 6% at long range, which is the inverse of the crystal's electronic permittivity, and is half way between at 0.4 Å.", "With r²SCAN, VASP also relaxed the states that are stable or nearly so in a larger supercell, of 128 atoms whose images lie 16.0 Å apart, and corrected them likewise. That changed their energies by +0.12 eV at +1 and −0.14 eV at −1. DD-RSH-CAM wasn't run in that cell, and its energies at those charges are given the same changes.", "As the Fermi level rises through the gap, the defect's charge goes from +1 to 0. (+1/0) is shallow: no deeper state of its electron was found, and a hydrogen-like model with a calculated band mass of 0.048 free-electron masses binds it by under 0.01 eV. No negative state was found to be stable in the gap (though the crossing (+1/−1) lies only 0.20 eV inside the conduction band).", "Counting from the valence-band top, the study from r²SCAN's energies, in HSE06's gap of 0.8 eV, has (+1/0) shallow, under 0.01 eV from the conduction-band bottom by a hydrogen-like model.", "At a charge of +1, it has 2 Ge at 2.23 to 2.29 Å, and 2 Ge atoms have moved 0.8 Å away from it.", "At a charge of −1 it can rearrange, but the best such structure that was found misses being stable by 0.41 eV where it comes nearest: it has 10 Ge at 2.52 to 2.90 Å.", "The defect's own relaxation in DD-RSH-CAM gained 0.02 eV at +1, 0.14 eV at 0 and 0.00 eV at −1.", "Only its likeliest places were calculated, so a lower one may have been missed. With so narrow a gap in r²SCAN the bands are far from parabolic, so the band mass is rough, and so is a shallow level's depth. Only the nearest neighbours are listed, so longer bonds may be left out.", "The functionals r²SCAN, HSE06 and DD-RSH-CAM agree that this defect can turn positive (a donor level), and that it is stable at a charge of +1 and 0. A level counts here however deep it is, and needn't dope the crystal. The one level that can be compared is (+1/0): r²SCAN, HSE06 and DD-RSH-CAM make it shallow by the same hydrogen-like model, and differ by 1% of the gap. These results aren't independent: each hybrid starts from r²SCAN's structures and spins and tries no other charge, and r²SCAN takes HSE06's band edges.", "Across a series of dopants between the atoms in this crystal, r²SCAN, HSE06 and DD-RSH-CAM mostly agree on the trend of the levels that all three give as values. Among 8 dopants, 22 pairs of those levels have the same charges and lie at least 5% of the gap apart in some functional, and all three put 20 of these pairs in the same order. That leaves out any level that one of them doesn't settle, on which they may agree less. On whether a dopant can turn positive, negative, both or neither anywhere in the gap, they agree for 12 of the 14 whose stable charges all three give.", "The remaining notes are on the crystal's structure and ground state.", "In r²SCAN, a gap as narrow as this crystal's is often half the real one, or less."]}, "run_times": {"this_property": ["Our DFT code, r²SCAN DFPT permittivity and Born charges with their ground state (2 atoms, 9×9×9 k-mesh, further k-points of its own for the field's response): 17 s on 4 vCPUs (Intel Xeon).", "Our DFT code, RPA@r²SCAN dielectric matrix at one q-point with its ground state (2 atoms, 2×2×2 k-mesh, 410 empty bands, 150 eV screening cutoff): 4 s on 4 vCPUs (Intel Xeon).", "Our DFT code, DD-RSH-CAM single point (2 atoms, 7×7×7 k-mesh): 5 s on 16 vCPUs (AMD EPYC).", "Our DFT code, DD-RSH-CAM's screened stand-in single point with band energies (2 atoms, 7×7×7 k-mesh, bands at 3 k-points): 13 s on 16 vCPUs (AMD EPYC).", "Our DFT code, r²SCAN single point (2 atoms, 6×6×6 k-mesh): 4 s on 4 vCPUs (Intel Xeon).", "Our DFT code, HSE06 single point with band energies (2 atoms, 7×7×7 k-mesh, bands at 3 k-points): 10 s on 16 vCPUs (AMD EPYC).", "Our DFT code, r²SCAN single point with band energies (2 atoms, 7×7×7 k-mesh, bands at 4 k-points): 5 s on 4 vCPUs (Intel Xeon).", "Our DFT code, r²SCAN DFPT Γ-point phonons, permittivity and Born charges with their ground state (2 atoms, 9×9×9 k-mesh, further k-points of its own for the field's response): 20 s on 4 vCPUs (Intel Xeon).", "pydefect, finite-size charge corrections, 13 runs: 1 to 3 s each on 4 vCPUs (AMD EPYC), summing to 24 s.", "Its runs, timed or not, include those on the perfect crystal, and the semilocal search for the defect's structures."]}}